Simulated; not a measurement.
{"property": "capture of carriers at a defect's level", "host": "zinc-blende GaAs", "formula": "GaAs", "space_group": "F-43m", "defect": "Mg on a site of Ga next to a vacancy of As", "symbol": "Mg_Ga–v_As", "level": "(-1/-2)", "series": ["Capture at the levels of Mg_Ga–v_As in zinc-blende GaAs", "Capture at the (-1/-2) level of Mg_Ga in zinc-blende GaAs, alone and with a neighbouring defect", "Capture at the (-1/-2) level of v_As in zinc-blende GaAs, alone and with a neighbouring defect"], "method": "Every value is calculated by DFT, and not measured, in our plane-wave PAW DFT code. Each is under its method's name: the screened hybrid HSE06; DD-r²SCAN, which is r²SCAN with a share of 1/ε∞ = 0.086 of unscreened exact exchange; the middle-range hybrid HISS; or plain r²SCAN, whose gap is too narrow. The cell has 216 sites, on r²SCAN's lattice, with one mean-value k-point and smooth cutoffs centred on 300 eV (HSE06 and HISS) and 360 eV (DD-r²SCAN and r²SCAN). The defect's runs and the band edges take large frozen cores for As. Each charge's start came from a search of many sites, shapes and spins in r²SCAN and HSE06, on an earlier build. HSE06 relaxed those starts. To find two states that a downhill path joins, one charge's structure is then given the other charge and relaxed. Each method relaxed both states at those spins, and followed each along the line through the minima, with closed shells kept unpolarised. Lower electronic states were searched for at both minima's structures, and not at the other points. The points take a looser SCF tolerance than the default, which moved a test's energy by under 0.2 meV. Where the carrier leaves its orbital on the defect, the difference of the two curves is extended as a straight line. Levels have Kumagai and Oba's correction (Phys. Rev. B 89, 195205), and count from that method's own band edges. The ions beyond the cell are added, as a second vibration that a point charge displaces, to the relaxation energies, Huang–Rhys factors, light, barriers and cross-sections. Cross-sections follow Alkauskas, Yan and Van de Walle (Phys. Rev. B 90, 075202), on each method's anharmonic curves. All take HSE06's electron–phonon coupling with the bands within 26 meV of the edge, uncorrected for the cell's charge, and a point charge's Sommerfeld factor at HSE06's harmonic mean mass. That analysis is by our own code. There is no spin–orbit coupling, dispersion term, vibrational entropy or narrowing of the gap by vibrations.", "lab_check": {"result": "This kind missed most of the marks that were set before it was compared with measurements. Only its levels passed. The figures are HSE06's, mostly for Si, Ge and GaN, and no gate oxide or silicon nitride was checked.", "levels": "Passed in HSE06 and DD-r²SCAN, and missed in the other two. 55 of 57 were found, and missed by 0.13 eV on average (10% of the gap), and by up to 0.67. DD-r²SCAN's missed by 0.13, HISS's by 0.18 and r²SCAN's by 0.28. Differences within a host missed by 0.14 eV, which is 90% of their mean size, though those over 0.2 eV had the right sign in 93% of pairs. The only three in oxides (Ga₂O₃ and ZnO) were all about 0.4 eV too shallow (34 to 71% of their depth). HSE06's gaps of GaN and AlN are 8% too narrow, and the other hybrids' 5 to 16% too wide. Oxides' gaps may be further off.", "relaxation_energies": "Missed. 20 were too large by 0.17 eV on average (53% of the measured mean), as an offset and not a factor, and the other hybrids' were larger still. In GaN about 0.07 eV of that comes from how the measured ones are defined. Changes within a host were good to 28%, and those over 0.1 eV had the right sign in 96% of pairs. Ten phonon energies were 37% too low, largely as they leave out the ions beyond the cell.", "light": "Missed. All 16 energies were too low, by 0.45 eV on average (17%; DD-r²SCAN's missed by 12% and HISS's by 11%) and by up to 1.3 in ZnO, though changes over 0.2 eV within a host all had the right sign. Ten widths in GaN were within 11% on average, but their order was unreliable.", "cross_sections": "Missed badly. 30 of 44 got a value. The 16 that release under three times their relaxation energy were off by a median factor of 10, and by up to 10⁵. The other 14 were off by a median factor of about 6,000, and by up to 10¹⁰ or more, nearly all too low, as were all 7 at attractive centres.", "barriers": "Missed. The cross-sections' own had a value for only 11, which missed by 0.02 eV on average, or as much as their size. Of the 16 classical barriers on the curves, 8 were under 0.1 eV, and the rest were 0.12 to 2.3 eV. So a high barrier or a small cross-section here doesn't show that the real capture is slow."}, "known_error": "A random sample, of 69 levels of 25 defects, was repeated in HSE06 in a cell about twice as large, at one k-point. In gaps over 2 eV the levels moved by 0.3% of the gap on average, the relaxation energies by 1.5% of their mean and the barriers by 5% of theirs. In narrower gaps those were 1.3%, 7% and 27%, the last mostly in a few cases. Cross-sections typically moved under twofold, but at worst by over 10⁵ (in Ge). By the later, fuller set of those repeats, about one in nine distances between the minima, and one in seven Huang–Rhys factors, moved by 10% or more. Searching 26 crossings in all coordinates changed their barriers by about 20% of their mean, and lowered 5 by over 0.1 eV. In a small cell, VASP's HSE06 repeated 172 sums of the two relaxation energies to 0.3% of their mean in the wider gaps, and to 0.5% in the narrower. In one more it ended in another electronic state, and was 55% higher. A barrier that rests on an extended curve is rough. Searching 61 defects again, with three times the random moves, found a lower state at 7 of their 183 stable charges (4%).", "definitions": "Q is the mass-weighted distance along the straight line from the higher charge's minimum (x = 0) to the lower's (x = 1). A charge's relaxation energy is its energy at the other's structure above its own minimum. Its phonon energy is from the cell's curvature along Q about that minimum, and its Huang–Rhys factor counts the phonons in its relaxation. A barrier on the curves is the least classical energy at which the two states meet, with the carrier at its band's edge. Tunnelling or a crossing off the line can make a real activation energy far lower, and a repulsive centre's field adds to it. Marcus's is (released − λ)²/4λ, for the mean relaxation energy λ, where the two are within twofold. A capture is inverted if it releases more than the final charge's relaxation energy. Light's energies are vertical ones, between the level and that band's edge. They're given where they lie in the gap and both charges keep the carrier on the defect, and don't show that it glows. A width is at half height, for a Gaussian. It takes one vibration along the line for all those in the cell, and so is narrower than they would give wherever soft and stiff ones both take part. A cross-section is for direct capture by many phonons alone, into one final structure, and is the coefficient over √(3kT/m), with the density-of-states mass. It leaves out capture through excited or hydrogen-like states, other vibrations, Auger capture and light, so a real one can be far larger. The carrier is taken to be in its band, though many oxides trap holes by themselves. A host's atom between the sites, with an empty site beside it, has sometimes just swung aside by about 1 Å, with its bonds whole. A small v is a vacancy.", "notes_with_values_in_HSE06_unless_they_name_another_method": ["Some of these results are doubtful; see the notes after them."], "band_gap_eV": {"HSE06": 1.35, "DD-r²SCAN": 1.35, "HISS": 1.72, "r²SCAN": 0.96}, "level_above_valence_band_eV": {"HSE06": 1.11, "DD-r²SCAN": 1.16, "HISS": 1.38, "r²SCAN": 0.93}, "distance_between_the_minima_u½Å": {"HSE06": 10.03, "DD-r²SCAN": 9.72, "HISS": 10.16, "r²SCAN": 9.19}, "longest_move_of_an_atom_Å": {"HSE06": 0.58, "DD-r²SCAN": 0.58, "HISS": 0.59, "r²SCAN": 0.56}, "part_of_each_relaxation_energy_from_ions_beyond_the_cell_eV": 0.01, "states": [{"charge": -1, "net_spin_μB": 1, "structure_in_HSE06": "One Mg lies 0.62 Å from a 4-fold site of Ga, with 3 As at 2.63 to 2.65 Å and 3 Ga at 3.29 Å. A 4-fold site of As is empty, 1.84 Å from the Mg.", "relaxation_energy_eV": {"HSE06": 0.4, "DD-r²SCAN": 0.43, "HISS": 0.51, "r²SCAN": 0.38}, "phonon_energy_meV": {"HSE06": 9, "DD-r²SCAN": 9, "HISS": 10, "r²SCAN": 9}, "Huang_Rhys_factor": {"HSE06": 43.0, "DD-r²SCAN": 45.0, "HISS": 50.0, "r²SCAN": 40.0}}, {"charge": -2, "net_spin_μB": 0, "structure_in_HSE06": "One Mg lies 0.65 Å from a 4-fold site of Ga, with 3 As at 2.60 to 2.72 Å and 2 Ga at 2.88 to 3.30 Å. A 4-fold site of As is empty, 1.85 Å from the Mg. Of the host's other atoms, these have drawn together: Ga–Ga from 4.01 to 2.81 Å.", "relaxation_energy_eV": {"HSE06": 0.31, "DD-r²SCAN": 0.31, "HISS": 0.39, "r²SCAN": 0.25}, "phonon_energy_meV": {"HSE06": 11, "DD-r²SCAN": 11, "HISS": 11, "r²SCAN": 10}, "Huang_Rhys_factor": {"HSE06": 28.0, "DD-r²SCAN": 28.0, "HISS": 34.0, "r²SCAN": 24.0}}], "electron_capture": {"reaction": "Mg_Ga–v_As(-1) + e⁻ → Mg_Ga–v_As(-2)", "centre": "repulsive", "energy_released_eV": {"HSE06": 0.24, "DD-r²SCAN": 0.19, "HISS": 0.33, "r²SCAN": 0.03}, "barrier_on_the_curves_eV": {"HSE06": 0.05, "DD-r²SCAN": 0.07, "HISS": 0.03, "r²SCAN": 0.12}, "Marcus's_barrier_eV": {"HSE06": 0.01, "DD-r²SCAN": 0.02, "HISS": 0.01, "r²SCAN": 0.06}, "absorbed_light_that_frees_the_carrier_eV": {"HSE06": 0.64, "DD-r²SCAN": 0.62, "HISS": 0.84, "r²SCAN": 0.41}, "direct_multiphonon_cross_section_at_300_K_cm²": {"HSE06": 2.1e-17, "DD-r²SCAN": 8.6e-18, "HISS": 9.5e-17, "r²SCAN": 4.3e-19}, "its_range_among_the_hybrids_in_decades": 1.0, "in_HSE06": {"coupling_eV_per_u½Å": 0.0013, "coupling_taken_at": "Mg_Ga–v_As(-2)", "Sommerfeld_factor_at_300_K": 0.24, "coefficient_at_300_K_cm³_per_s": 1e-09, "cross_section_cm²": {"150 K": 3.4e-18, "450 K": 3.4e-17}, "its_activation_energy_near_300_K_eV": 0.04}}, "hole_capture": {"reaction": "Mg_Ga–v_As(-2) + h⁺ → Mg_Ga–v_As(-1)", "centre": "attractive", "energy_released_eV": {"HSE06": 1.11, "DD-r²SCAN": 1.16, "HISS": 1.38, "r²SCAN": 0.93}, "barrier_rests_on_an_extended_curve_in": "HSE06, DD-r²SCAN, HISS and r²SCAN", "barrier_on_the_curves_eV": {"HSE06": "1.1 to 1.9, by where the extension begins", "DD-r²SCAN": "1.1 to 2.2, by where the extension begins", "HISS": "1.3 to 2.0, by where the extension begins", "r²SCAN": 0.73}, "Marcus's_barrier_eV": {"HSE06": 0.4, "DD-r²SCAN": 0.42, "HISS": 0.48, "r²SCAN": 0.3}, "emitted_light_eV": {"HSE06": 0.71, "DD-r²SCAN": 0.73, "HISS": 0.88, "r²SCAN": 0.55}, "its_width_at_0_K_eV": {"HSE06": 0.12, "DD-r²SCAN": 0.12, "HISS": 0.13, "r²SCAN": 0.11}, "doubts_on_the_cross_section": "An attractive centre often captures much faster through its hydrogen-like states.", "direct_multiphonon_cross_section_at_300_K_cm²": {"r²SCAN": 3.5e-22}, "in_HSE06": {"coupling_eV_per_u½Å": 0.0019, "coupling_taken_at": "Mg_Ga–v_As(-1)", "Sommerfeld_factor_at_300_K": 8.7}}, "agreement_between_methods": {"the_level_lies": {"in the gap's upper half": "HSE06, DD-r²SCAN, HISS and r²SCAN"}, "the_electron's_capture_is": {"not inverted": "HSE06, DD-r²SCAN, HISS and r²SCAN"}, "the_hole's_capture_is": {"inverted": "HSE06, DD-r²SCAN, HISS and r²SCAN"}, "range_of_λ_among_the_hybrids_as_percent_of_its_mean": 24}, "atoms_in_HSE06": {"orbital_that_takes_the_carrier": "By Löwdin's projections at x = 0.4 and one k-point, which can make like atoms differ, it has 24% on Ga3 (mostly p) and 21% on Ga1 (mostly p), and 15% on the half of the atoms that is furthest from the defect.", "bonds_and_near_distances_that_change_most_Å_from_-1_to_-2": ["Ga3–Ga2 3.706 → 2.812", "Ga1–Mg1 3.289 → 2.880", "As6–Ga2 2.481 → 2.718", "Ga2–Ga1 3.279 → 3.482", "Ga3–As7 2.483 → 2.682", "As4–Ga1 2.486 → 2.633", "Ga3–Ga1 3.703 → 3.610", "As2–Mg1 2.626 → 2.717", "Ga3–Mg1 3.289 → 3.378"], "shortest_distances_between_a_vacancy's_neighbours_Å": ["Ga–Mg 3.29 → 2.88 (4.01 in the perfect crystal)", "Ga–Ga 3.71 → 2.81 (4.01 in the perfect crystal)", "Ga–Mg 3.29 → 3.30 (4.01 in the perfect crystal)", "Ga–Mg 3.29 → 3.38 (4.01 in the perfect crystal)", "Ga–Ga 3.28 → 3.48 (4.01 in the perfect crystal)", "Ga–Ga 3.70 → 3.61 (4.01 in the perfect crystal)"], "columns": "atom | place at x = 0, in Å from the defect's middle | move to x = 1, in Å | moments at x = 0 and 1, in μB | Bader charges likewise", "nearest_atoms": ["Mg1 | 0.55 0.52 -0.52 | -0.13 -0.06 -0.18 | 0.05 0.00 | 1.53 1.54", "Ga1 | -1.92 -1.65 -0.67 | 0.27 0.11 -0.19 | 0.06 0.00 | 0.45 0.16", "Ga2 | -1.92 0.67 1.65 | 0.42 -0.21 0.34 | 0.06 0.00 | 0.45 0.51", "Ga3 | 0.84 -1.80 1.79 | -0.33 0.29 0.24 | 0.31 0.00 | 0.40 0.50", "As1 | 2.23 -0.53 -2.24 | -0.01 -0.01 -0.06 | 0.01 0.00 | -1.02 -1.02", "As2 | 2.23 2.24 0.53 | -0.08 -0.06 -0.03 | 0.01 0.00 | -1.02 -0.98", "As3 | -0.54 2.23 -2.23 | -0.03 0.03 -0.08 | 0.00 0.00 | -1.01 -1.03", "As4 | -3.34 -3.29 0.53 | 0.11 0.09 -0.12 | 0.01 0.00 | -0.80 -0.79", "As5 | -3.38 -0.49 -2.30 | -0.01 -0.06 -0.07 | 0.03 0.00 | -0.81 -0.83", "As6 | -3.38 2.31 0.48 | 0.22 -0.21 0.10 | 0.03 0.00 | -0.81 -0.80", "As7 | 2.31 -3.34 0.52 | -0.23 0.21 0.06 | 0.07 0.00 | -0.81 -0.80"]}, "curves_in_HSE06": {"columns": "x | Q in u½Å | the cell's energy in eV above its own minimum, of Mg_Ga–v_As(-1) | of Mg_Ga–v_As(-2). Brackets mark a point that the curve leaves out, as one charge's electrons are changing their state there or before it, and a dash one that wasn't obtained.", "points": ["-1.34 | -13.42 | 2.606 | 2.898", "-1.00 | -10.05 | 1.408 | 1.686", "-0.68 | -6.79 | 0.612 | 0.887", "-0.44 | -4.37 | 0.240 | 0.520", "0.00 | 0.00 | 0.000 | 0.295", "0.20 | 2.01 | 0.034 | 0.295", "0.40 | 4.01 | 0.094 | 0.247", "0.60 | 6.02 | 0.148 | 0.147", "0.80 | 8.02 | 0.233 | 0.046", "1.00 | 10.03 | 0.387 | 0.000", "1.37 | 13.72 | (0.958) | 0.261", "1.53 | 15.39 | (1.427) | 0.644", "1.73 | 17.36 | (2.307) | 1.467", "1.90 | 19.07 | – | 2.684"]}, "host_crystal": {"primitive_cell_Å": ["2.8340 -2.8341 0.0000", "-2.8340 0.0000 -2.8340", "2.8340 2.8341 0.0000"], "supercell_matrix": [[3, 6, 3], [3, 0, 3], [3, 0, -3]], "nearest_image_Å": 17, "means_over_directions_in_r²SCAN": {"optical_permittivity": 11.67, "static_permittivity": 13.6, "mean_longitudinal_optical_phonon_meV": 36}, "masses_of_one_band_and_valley_in_HSE06": {"electron": {"density_of_states": 0.061, "harmonic_mean": 0.061}, "hole": {"density_of_states": 0.58, "harmonic_mean": 0.13}}}, "notes_on_the_results": {"notes_with_values_in_HSE06_unless_they_name_another_method": ["In HSE06, DD-r²SCAN and HISS the range of the hole's barrier includes an extension from a point at which two orbitals seem to mix, which tends to be too high.", "In this host bonds that should be equal can come out slightly unequal. "]}, "run_times": ["HSE06 relaxation and search for lower electronic states in our DFT code, 3 runs (215 atoms): 26 to 50 s each on one H100.", "HSE06 in our DFT code: both charges' relaxations, the points of both curves, and the searches for lower electronic states (215 atoms): 426 s on one H100.", "HSE06 relaxation of the perfect supercell, and band edges in the primitive cell, in our DFT code (216 atoms): 13 s on one H200.", "HSE06 electron–phonon couplings with the band edges in our DFT code (215 atoms): 176 s on one H100.", "DD-r²SCAN in our DFT code: both charges' relaxations, the points of both curves, and the searches for lower electronic states (215 atoms): 390 s on one H100.", "DD-r²SCAN relaxation of the perfect supercell, and band edges in the primitive cell, in our DFT code (216 atoms): 17 s on one H100.", "HISS in our DFT code: both charges' relaxations, the points of both curves, and the searches for lower electronic states (215 atoms): 393 s on one H100.", "HISS relaxation of the perfect supercell, and band edges in the primitive cell, in our DFT code (216 atoms): 24 s on one H100.", "r²SCAN in our DFT code: both charges' relaxations, the points of both curves, and the searches for lower electronic states (215 atoms): 2,754 s on 32 vCPUs (AMD EPYC 9755).", "r²SCAN relaxation of the perfect supercell, and band edges in the primitive cell, in our DFT code (216 atoms): 34 s on 32 vCPUs (AMD EPYC)."]}